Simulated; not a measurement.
{"formula": "BaBrF", "space_group": "P4/nmm", "property": "relaxed structure and formation energy", "method": {"name": "r²SCAN+rVV10", "program": "dft", "known_error": "On compounds with a large volume per atom in our tests, it missed measured formation enthalpies by 0.06 eV per atom and volumes by 1.7% on average. Its competing phases and elements may have used any of our builds. Put on one zero, their energies agreed within 0.13 meV per atom in nine of ten, but about one magnetic run in fifty ended in another state."}, "notes": ["A learned potential took the relaxation's first steps, and DFT finished it. No distortion of lower symmetry was looked for, except any that an order of spins or orbitals brings, so the crystal may be unstable against one.", "The hull is built from a list of measured and predicted phases of these elements, in the same method. Most of those were relaxed by a learned potential and then loosely by DFT, which in a few left the potential's cell as it was.", "The formation energy is relative to bcc Ba, solid Br₂ and F₂ molecules.", "Our list of phases has no other structure of this formula, so none was compared.", "The gap of a halide in r²SCAN+rVV10 is typically 25 to 35% too narrow, by our tests."], "structure": {"origin_choice": 2, "cell": {"a": 4.497, "c": 7.394}, "sites": [["Ba", "2c", 0.25, 0.25, 0.1913], ["Br", "2c", 0.25, 0.25, 0.6506], ["F", "2a", 0.75, 0.25, 0]], "relaxed_in": "r²SCAN+rVV10", "before_relaxation": {"source": "a measured one from the Crystallography Open Database", "space_group": "P4/nmm", "origin_choice": 2, "cell": {"a": 4.508, "c": 7.441}, "sites": [["Ba", "2c", 0.25, 0.25, 0.1911], ["Br", "2c", 0.25, 0.25, 0.6497], ["F", "2a", 0.75, 0.25, 0]]}}, "values": {"formation_energy_eV_per_atom": -3.478, "energy_above_hull_meV_per_atom": 0, "cohesive_energy_eV_per_atom": 5.01, "band_gap_eV": 5.31, "gap_is_direct": true, "least_direct_gap_eV": 5.31, "density_g_per_cm3": 5.25, "volume_Å3_per_atom": 24.93, "magnetic_order": "none", "dimensions_of_bonding": 3, "is_polar": false, "nearest_neighbours_Å": {"Ba–F": 2.66, "Ba–Br": 3.39}, "neighbours": {"Ba": "4 F at 2.66 Å and 5 Br (4 at 3.39 and 1 at 3.40 Å) [1 more Br at 4.00 Å]", "Br": "5 Ba (4 at 3.39 and 1 at 3.40 Å)", "F": "4 Ba at 2.66 Å"}, "lowest_mixture_of_other_formulas": [{"formula": "Ba7Br2F12", "space_group": "P-6", "share_of_atoms": 0.583, "formation_energy_eV_per_atom": -4.016, "structure_is_by_analogy": true}, {"formula": "BaBr2", "space_group": "Pnma", "share_of_atoms": 0.417, "formation_energy_eV_per_atom": -2.556, "structure_is_from": "the Materials Project"}], "energy_above_that_mixture_meV_per_atom": -70}, "measured": ["Measured at an unlisted temperature: a = 4.508 Å and c = 7.441 Å (Liebich and Nicollin, Acta Crystallographica B, 1977; COD 9011174). The relaxed volume is 1.1% smaller. In the measured cell, the relaxed fractional coordinates put every atom within 0.01 Å of its measured place.", "The measured optical gap is 7.6 eV, at an unstated temperature, from the excitation spectrum's threshold, taken here to be of the form with space group P4/nmm (quoted by Inerbaev et al., Materials, 2024).", "The measured bulk modulus is 42 ± 6 GPa, at room temperature, by high-pressure x-ray diffraction, on a powder (Decremps et al., Physical Review B, 1999).", "The measured refractive index is 1.724, for light polarised along c, on a powder (Swanson et al., NBS Monograph 25, Section 10, 1972).", "The measured refractive index is 1.738, for light polarised in the basal plane, on a powder (Swanson et al., NBS Monograph 25, Section 10, 1972).", "The measured elastic constants are C₁₁ = 71.3 GPa, C₁₂ = 25 GPa, C₁₃ = 34.3 GPa, C₃₃ = 55.4 GPa, C₄₄ = 20.9 GPa and C₆₆ = 24.7 GPa (quoted by Yedukondalu et al., Physical Review B, 2011).", "Measured: band gap 8.3 eV (excitation spectrum threshold).", "Measured: density 4.96 g/cm³ (tetragonal).", "Measured: optical gap 7.6 eV (excitation spectrum threshold).", "Measured: volume 25.20 Å³/atom (diffraction)."], "notes_on_the_results": {"notes": ["Through its 5 Br and 4 F, Ba shares faces with 4 Ba, edges with 8 Ba, and corners with 4 Ba.", "The relaxed crystal is itself among the listed phases, one from the Materials Project, and the Materials Project or the COD lists a sample in its space group.", "No moments survive from a start with parallel spins.", "The band gap is direct, at Γ."]}, "run_times": {"relaxation_and_ground_state": ["r²SCAN+rVV10 single point, 2 runs (6 atoms): 6 s (75 k-points, spin-polarised) and 8 s (294 k-points) on 4 vCPUs (AMD EPYC).", "r²SCAN+rVV10 relaxation (6 atoms, 75 k-points, 5 steps): 6 s on 4 vCPUs (AMD EPYC).", "r²SCAN+rVV10 single point with band energies, 2 runs (6 atoms, 75 k-points): 5 s (bands at 3 k-points) and 8 s (bands at 63 k-points) on 4 vCPUs (AMD EPYC).", "Together these used 2.2 vCPU-minutes."]}}